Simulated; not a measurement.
{"formula": "Pt3Sb2", "space_group": "P-3m1", "property": "orbital make-up of the electronic states", "method": {"name": "r²SCAN, with Löwdin's projections of the states", "program": "our DFT code", "known_error": "In our tests on 61 crystals, our DFT code and VASP agreed within 0.05 eV on a centre and 1 point on a share nine times in ten, but another choice of orbitals often changes a share by 10 to 60% of itself, and typically moves a centre by 0.1 eV, or by 0.3 for an early metal's d and 0.7 for a metal's p."}, "notes": ["Our DFT code projects the states on free atoms' orbitals, made orthogonal by Löwdin's method, and our own script averages over energy, so counts and shares are approximate.", "A shell's centre is the mean energy of the middle 80% of its filled states, over all its element's atoms, and its marks are the means around their 10% and 90% points. Its count includes its share of the bonds, so a formally empty shell has one too.", "Energies are from the Fermi level, and states are counted down to −12 eV, or −17 for Sb 5s and Sb 5p. A shell may have gaps between its marks, so its centre is a mean and needn't be a level. Weight in a distant band can pull a mark far out, and the centre too.", "Densities of states are of both spins, and are converged to about 5%, except beside narrow peaks and in dips. Those at the Fermi level are averaged over about 0.1 eV, so beside a steep edge they take in its tail.", "The rest of the states lies in shells that aren't named, such as most elements' outer s, or in no orbital, as between the atoms. Most metals' empty p shells aren't projected on, so their neighbours' counts and shares take in part of that weight.", "These states are calculated without spin–orbit coupling, which would split Pt 5d and Sb 5p."], "structure": {"cell": {"a": 4.47, "c": 5.778}, "sites": [["Pt", "1a", 0, 0, 0], ["Pt", "2d", "1/3", "2/3", 0.2158], ["Sb", "2d", "1/3", "2/3", 0.7086]], "relaxed_in": "r²SCAN", "starting_structure": "a calculated one from the Alexandria database"}, "values": {"filled_shells": {"Pt 5d": {"electrons_per_atom": 9.1, "centre_eV": -3.59, "lower_mark_eV": -5.8, "upper_mark_eV": -1.6}, "Sb 5s": {"electrons_per_atom": 1.7, "centre_eV": -10.04, "lower_mark_eV": -11.9, "upper_mark_eV": -2.5}, "Sb 5p": {"electrons_per_atom": 3.1, "centre_eV": -4.65, "lower_mark_eV": -7.1, "upper_mark_eV": -1.1}}, "states_at_the_fermi_level_per_eV_per_atom": 0.4, "mean_states_per_eV_per_atom_in_ranges_from_the_fermi_level": {"−1.5 to 0 eV": 0.47, "−0.3 to 0 eV": 0.41, "0 to 0.3 eV": 0.41, "0 to 1.5 eV": 0.41}, "shares_at_the_fermi_level_percent": {"Pt 5d": 44, "Sb 5p": 30, "Sb 5s": 10, "the rest": 15}, "states_at_the_fermi_level_per_eV_per_atom_of_its_element": {"Pt 5d": 0.3, "Sb 5s": 0.098, "Sb 5p": 0.31}}, "ground_state": {"method": "r²SCAN", "program": "our DFT code", "energy_above_hull_meV_per_atom": 90, "magnetic_order": "none"}, "notes_on_the_results": {"notes": ["Within 1.5 eV of the Fermi level the density of states, per eV and atom and averaged over about 0.1 eV, is highest (0.67) at −1.25 eV. Within 1.5 eV of the Fermi level it is lowest (0.36) at −0.70 eV.", "The remaining notes are on the crystal's structure and ground state.", "The crystal lies 90 meV per atom above another structure of this formula, one from our own calculations in space group R32.", "Another structure of this formula, one from the Materials Project in space group Ibam, lies 82 meV per atom below the crystal."]}, "run_times": {"this_property": ["Our DFT code, r²SCAN single point with density of states (5 atoms, 486 k-points, 3,468-point k-mesh for the density of states): 43 s on 4 vCPUs (Intel Xeon)."]}}